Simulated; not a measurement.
{"formula": "BiGeSbO6", "space_group": "P312", "property": "relaxed structure and formation energy", "method": {"name": "r²SCAN", "program": "dft", "known_error": "On oxides and halides in our tests, it missed measured formation enthalpies by 0.07 eV per atom and volumes by 1% on average. Its competing phases and elements may have used any of our builds. Put on one zero, their energies agreed within 0.13 meV per atom in nine of ten, but about one magnetic run in fifty ended in another state."}, "notes": ["A learned potential took the relaxation's first steps, and DFT finished it. No distortion of lower symmetry was looked for, except any that an order of spins or orbitals brings, so the crystal may be unstable against one.", "The values with spin–orbit coupling rest on a further run, with no atom moved. All the others leave it out. In our tests on four compounds of Pb, formation energies lay 0.12 eV per atom below measured enthalpies on average without the coupling, and 0.03 below with it.", "The hull is built from a list of measured and predicted phases of these elements, in the same method. Most of those were relaxed by a learned potential and then loosely by DFT, which in a few left the potential's cell as it was.", "Without spin–orbit coupling, which lowers free atoms of Tl, Pb, Bi and Po, the cohesive energy is too high.", "With spin–orbit coupling a gap in r²SCAN is usually too narrow, so it needn't be nearer the real one than the gap without."], "values": {"formation_energy_eV_per_atom": -1.613, "energy_above_hull_meV_per_atom": 4, "cohesive_energy_eV_per_atom": 4.47, "band_gap_eV": 3.03, "gap_is_direct": false, "least_direct_gap_eV": 3.45, "density_g_per_cm3": 7.23, "volume_Å3_per_atom": 12.75, "magnetic_order": "none", "formation_energy_with_spin_orbit_eV_per_atom": -1.546, "band_gap_with_spin_orbit_eV": 2.53, "least_direct_gap_with_spin_orbit_eV": 2.83, "dimensions_of_bonding": 3, "is_polar": false, "nearest_neighbours_Å": {"Ge–O": 1.9, "Sb–O": 1.98, "Bi–O": 2.39}, "neighbours": {"Bi": "6 O at 2.39 Å [BiO₆ octahedron, angles 88 to 94°]", "Ge": "6 O at 1.90 Å [GeO₆ octahedron, angles 83 to 95°]", "Sb": "6 O at 1.98 Å [SbO₆ octahedron, angles 79 to 95°]", "O": "1 Ge at 1.90 Å, 1 Sb at 1.98 Å (Ge–O–Sb 99°) and 1 Bi at 2.39 Å"}, "shortest_distances_of_other_pairs_Å": {"Ge–Sb": 2.97, "Bi–Ge": 3.88, "Bi–Sb": 3.88}, "lowest_mixture_of_other_formulas": [{"formula": "BiSbO4", "space_group": "C2/c", "share_of_atoms": 0.667, "formation_energy_eV_per_atom": -1.516, "structure_is_from": "the Materials Project"}, {"formula": "GeO2", "space_group": "P4_2/mnm", "share_of_atoms": 0.333, "formation_energy_eV_per_atom": -1.818, "structure_is_from": "the Materials Project"}], "energy_above_that_mixture_meV_per_atom": 4}, "structure": {"cell": {"a": 5.139, "c": 5.016}, "sites": [["Bi", "1a", 0, 0, 0], ["Ge", "1d", "1/3", "2/3", 0.5], ["Sb", "1f", "2/3", "1/3", 0.5], ["O", "6l", 0.0118, 0.3778, 0.2868]], "relaxed_in": "r²SCAN", "before_relaxation": {"source": "a calculated one, made by putting other elements into a structure from the Materials Project or the Crystallography Open Database and relaxing it with the learned potential PET-OMat", "space_group": "P312", "cell": {"a": 5.21, "c": 5.054}, "sites": [["Bi", "1a", 0, 0, 0], ["Ge", "1d", "1/3", "2/3", 0.5], ["Sb", "1f", "2/3", "1/3", 0.5], ["O", "6l", 0.0115, 0.3776, 0.2848]]}}, "notes_on_the_results": {"notes": ["Through its 6 O, Bi shares corners with 6 Ge and 6 Sb. Through its 6 O, Ge shares edges with 3 Sb, and corners with 6 Bi. Through its 6 O, Sb shares edges with 3 Ge, and corners with 6 Bi.", "The formation energy is relative to rhombohedral Bi, diamond Ge, rhombohedral Sb and O₂ molecules.", "Another structure of this formula, one from Alexandria in space group P-31c, lies 1 meV per atom below the crystal, which counts as a tie, and has nearly the same volume.", "No moments survive from a start with parallel spins.", "The band gap is indirect, from a point near k = (0.33, 0.33, 0.17) to A. The least direct gap lies at A. Here k is in the reciprocal axes of the conventional cell.", "Without spin–orbit coupling, a wide gap in r²SCAN of an oxide of Bi is typically within about 10% of the measured edge of absorption."]}, "run_times": {"relaxation_and_ground_state": ["The learned potential PET-MAD, first guess at the structure, which DFT may not use (9 atoms): 23 s on 4 vCPUs (Intel Xeon).", "r²SCAN single point, 3 runs (9 atoms): from 7 s (4×4×4 k-mesh) to 22 s (8×8×8 k-mesh) on 4 vCPUs (AMD EPYC), summing to 43 s.", "r²SCAN relaxation (9 atoms, 96 k-points, 5 steps): 16 s on 4 vCPUs (AMD EPYC).", "r²SCAN single point with band energies, 3 runs (9 atoms, 96 k-points): from 13 s (bands at 21 k-points) to 15 s (bands at 65 k-points) on 4 vCPUs (AMD EPYC), summing to 42 s.", "r²SCAN+SOC single point with band energies (9 atoms, 4×4×4 k-mesh, bands at 11 k-points): 16 s on 4 vCPUs (AMD EPYC).", "r²SCAN+SOC single point with band energies (9 atoms, 4×4×4 k-mesh, with a search for the band edges over many further k-points): 8 s on 16 vCPUs (AMD EPYC).", "Together these used 11 vCPU-minutes."]}}